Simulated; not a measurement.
{"formula": "CsLiLa2O4", "space_group": "Cmcm", "property": "refractive index and optical absorption", "method": {"name": "r²SCAN by independent particles, moved to HSE06's gap, without excitons, local fields, phonons or spin–orbit coupling", "program": "dft", "known_error": "In our tests on 54 crystals with direct gaps over 1.2 eV, it missed the refractive index measured below the gap by 3% on average, while Abbe numbers were about a quarter too high, and absorption near the edge was often only half the measured."}, "notes": ["r²SCAN misplaces the f levels of La, so the transitions from or to them are unreliable.", "Coordinates of k are in the reciprocal axes of the conventional cell.", "The remaining notes are on the crystal's structure and ground state.", "The gap in r²SCAN is typically 20 to 30% too narrow, by our tests."], "structure": {"cell": {"a": 3.731, "b": 12.598, "c": 12.106}, "sites": [["Cs", "4c", 0, 0.0993, 0.25], ["Li", "4c", 0, 0.8155, 0.25], ["La", "8f", 0, 0.3665, 0.057], ["O", "4a", 0, 0, 0], ["O", "4c", 0, 0.389, 0.25], ["O", "8f", 0, 0.2458, 0.6002]], "relaxed_in": "r²SCAN", "starting_structure": "a calculated one from the Alexandria database"}, "values": {"refractive_index_at_long_wavelengths": 1.91, "electronic_permittivity": 3.66, "refractive_index_at_589_nm": 1.95, "refractive_index_at_589_nm_by_polarisation": {"along a": 1.96, "along b": 1.94, "along c": 1.95}, "birefringence_at_long_wavelengths": 0.019, "birefringence_at_589_nm": 0.021, "abbe_number": 36, "onset_of_direct_absorption_at_1_per_μm_eV": 4.97, "onset_above_band_gap_eV": 0.39, "onset_of_direct_absorption_at_10_per_μm_eV": 5.5, "direct_absorption_at_589_nm_per_μm": 0, "efficiency_of_an_ideal_solar_cell_0.5_μm_thick_by_direct_absorption_percent": 0.0}, "ground_state": {"method": "r²SCAN", "program": "dft", "energy_above_hull_meV_per_atom": 0, "magnetic_order": "none"}, "notes_on_the_results": {"notes": ["Every transition is moved up by 0.95 eV, which makes the least direct gap 4.71 eV, as in HSE06. The band gap in HSE06 is 4.57 eV, and without phonons nothing is absorbed between the two.", "The transition across r²SCAN's least direct gap, at the zone-boundary point k = (0, 1, 0), is weak: its Kane energy 2|p|²/m is 0.03 eV, as a mean over polarisations (0.00 along a, 0.00 along b and 0.09 along c). The first transition at that point whose mean Kane energy is 1 eV or more lies 2.31 eV higher.", "Some polarisation reaches 1 per μm at 4.92 eV, and at 5.17 eV all of them do, a spread of 0.26 eV. By axis, it is first reached at 4.96 eV along a, 4.92 eV along b and 5.17 eV along c.", "Up to 12 eV, the mean ε₂, smoothed by 0.1 eV, has peaks of 4.6 at 8.6 eV, 4.5 at 9.4 eV and 3.8 at 11.4 eV.", "The onsets share the error of HSE06's gap. In our tests on crystals other than halides to which it gave 4 to 6 eV, HSE06 missed 14 measured band gaps by 0.4 eV on average, nearly always too narrow, and 28 edges of absorption by as much, either way."]}, "run_times": {"this_property": ["HSE06 single point with band energies (16 atoms, 24 k-points, bands at 4 k-points): 13 s on 16 vCPUs (AMD EPYC).", "r²SCAN single point with independent-particle optics (16 atoms, 80 k-points, 40-point k-mesh for the optics, 163 bands, k·p interpolation between the k-points): 2.2 min on 4 vCPUs (Intel Xeon).", "r²SCAN single point with independent-particle optics (16 atoms, 80 k-points, 1 k-point for the optics, 79 empty bands): 15 s on 4 vCPUs (AMD EPYC).", "Together these used 13 vCPU-minutes."]}}